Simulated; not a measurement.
{"formula": "C4H8AgBF4S2", "space_group": "P-1", "property": "electric field gradients and quadrupole couplings", "method": {"name": "r²SCAN+rVV10", "program": "dft", "known_error": "In our tests on 74 crystals, 83 quadrupole couplings of various elements lay typically 10% from the measured ones, and within 25% four times in five, though small ones can be far off."}, "notes": ["The gradients are for atoms at rest. Vzz is the tensor's principal value of largest size. A coupling is the size of eQVzz/h, for the isotope's tabulated quadrupole moment Q (Stone, IAEA, INDC(NDS)-0833, 2021). A site's number counts its element's sites in the structure's order.", "Our tests had no ²H. Where water or a CH₃, NH₃ or NH₄ group turns, a measured coupling is an average, and can be far smaller.", "The remaining notes are on the crystal's structure and ground state.", "r²SCAN+rVV10 puts Cu's and Ag's filled d levels too high, so such a compound's gap is typically 0.6 to 1.1 eV too narrow, and can close."], "caution": "Some of these results are doubtful; see the notes after them.", "structure": {"cell": {"a": 6.297, "b": 7.712, "c": 9.024, "alpha": 83.52, "beta": 81.88, "gamma": 84.73}, "sites": [["Ag", "2i", 0.1927, 0.0895, 0.9986], ["B", "2i", 0.4692, 0.2387, 0.3005], ["C", "2i", 0.0317, 0.8123, 0.3686], ["C", "2i", 0.066, 0.3431, 0.6771], ["C", "2i", 0.2491, 0.6428, 0.0746], ["C", "2i", 0.274, 0.8091, 0.3281], ["H", "2i", 0.004, 0.191, 0.5087], ["H", "2i", 0.0083, 0.5324, 0.3694], ["H", "2i", 0.0473, 0.0653, 0.6783], ["H", "2i", 0.2385, 0.3397, 0.6401], ["H", "2i", 0.2843, 0.6429, 0.9529], ["H", "2i", 0.3226, 0.5247, 0.131], ["H", "2i", 0.3404, 0.9165, 0.3701], ["H", "2i", 0.3542, 0.6869, 0.3735], ["S", "2i", 0.0384, 0.3589, 0.8781], ["S", "2i", 0.364, 0.8285, 0.1269], ["F", "2i", 0.2837, 0.2562, 0.2255], ["F", "2i", 0.3787, 0.8823, 0.7697], ["F", "2i", 0.4123, 0.1799, 0.4501], ["F", "2i", 0.4443, 0.5981, 0.7131]], "relaxed_in": "r²SCAN+rVV10", "starting_structure": "a measured one from the Crystallography Open Database"}, "values": {"sites": {"Ag": {"Vzz_1e21_V_per_m2": -17.5, "asymmetry": 0.16}, "B": {"Vzz_1e21_V_per_m2": -0.23, "asymmetry": 0.65, "Vzz_axis": "towards a neighbouring F", "isotope": "11B", "quadrupole_coupling_size_MHz": 0.229, "highest_NQR_line_MHz": 0.122}, "C1": {"Vzz_1e21_V_per_m2": -0.96, "asymmetry": 0.53}, "C2": {"Vzz_1e21_V_per_m2": 3.03, "asymmetry": 0.27}, "C3": {"Vzz_1e21_V_per_m2": -3.03, "asymmetry": 0.97}, "C4": {"Vzz_1e21_V_per_m2": 3.42, "asymmetry": 0.27}, "H1": {"Vzz_1e21_V_per_m2": 2.68, "asymmetry": 0.03, "isotope": "2H", "quadrupole_coupling_size_MHz": 0.186, "highest_NQR_line_MHz": 0.14}, "H2": {"Vzz_1e21_V_per_m2": 2.7, "asymmetry": 0.04, "isotope": "2H", "quadrupole_coupling_size_MHz": 0.187, "highest_NQR_line_MHz": 0.142}, "H3": {"Vzz_1e21_V_per_m2": 2.65, "asymmetry": 0.03, "isotope": "2H", "quadrupole_coupling_size_MHz": 0.183, "highest_NQR_line_MHz": 0.139}, "H4": {"Vzz_1e21_V_per_m2": 2.73, "asymmetry": 0.04, "isotope": "2H", "quadrupole_coupling_size_MHz": 0.189, "highest_NQR_line_MHz": 0.144}, "H5": {"Vzz_1e21_V_per_m2": 2.65, "asymmetry": 0.05, "isotope": "2H", "quadrupole_coupling_size_MHz": 0.183, "highest_NQR_line_MHz": 0.14}, "H6": {"Vzz_1e21_V_per_m2": 2.63, "asymmetry": 0.02, "isotope": "2H", "quadrupole_coupling_size_MHz": 0.182, "highest_NQR_line_MHz": 0.137}, "H7": {"Vzz_1e21_V_per_m2": 2.68, "asymmetry": 0.06, "isotope": "2H", "quadrupole_coupling_size_MHz": 0.185, "highest_NQR_line_MHz": 0.142}, "H8": {"Vzz_1e21_V_per_m2": 2.67, "asymmetry": 0.05, "isotope": "2H", "quadrupole_coupling_size_MHz": 0.184, "highest_NQR_line_MHz": 0.14}, "S1": {"Vzz_1e21_V_per_m2": -20.1, "asymmetry": 0.61, "isotope": "33S", "quadrupole_coupling_size_MHz": 33.7, "highest_NQR_line_MHz": 17.9}, "S2": {"Vzz_1e21_V_per_m2": -19.0, "asymmetry": 0.62, "isotope": "33S", "quadrupole_coupling_size_MHz": 31.9, "highest_NQR_line_MHz": 16.9}, "F1": {"Vzz_1e21_V_per_m2": 13.9, "asymmetry": 0.06}, "F2": {"Vzz_1e21_V_per_m2": 14.4, "asymmetry": 0.02}, "F3": {"Vzz_1e21_V_per_m2": 14.3, "asymmetry": 0.03}, "F4": {"Vzz_1e21_V_per_m2": 14.1, "asymmetry": 0.01}}}, "ground_state": {"method": "r²SCAN+rVV10", "program": "dft", "energy_above_hull_meV_per_atom": 27, "magnetic_order": "none"}, "notes_on_the_results": {"notes": ["By Löwdin's projections, B's p orbital along the axis of Vzz holds 0.52 electrons, and the two across it 0.51 each on average. These counts move charge from anions to cations, so they compare only between sites with like neighbours, and to about 0.03 electron. In our tests an imbalance of under 0.2 electron followed the gradient poorly.", "Where the asymmetry is near 1, Vzz's sign and axis say little.", "The remaining notes are on the crystal's structure and ground state.", "Its volume ends 8% smaller than in the measured structure from which it began. The calculation leaves out thermal and zero-point expansion.", "The crystal's relaxation began in space group P-1 with 80 atoms in the primitive cell, and ended within 0.03 Å of a smaller cell in that group."]}, "run_times": {"this_property": ["r²SCAN+rVV10 single point with electric field gradients (40 atoms, 96 k-points): 22 s on 16 vCPUs (AMD EPYC).", "r²SCAN+rVV10 single point (40 atoms, 96 k-points): 32 s on 16 vCPUs (AMD EPYC).", "Together these used 14 vCPU-minutes."]}}